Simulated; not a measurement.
{"formula": "CoAu5", "space_group": "P4/mmm", "property": "relaxed structure and formation energy", "method": {"name": "r²SCAN", "program": "dft", "known_error": "On magnetic metals in our tests, it missed measured formation enthalpies by 0.08 eV per atom and volumes by 2% on average. Its competing phases and elements may have used any of our builds. Put on one zero, their energies agreed within 0.13 meV per atom in nine of ten, but about one magnetic run in fifty ended in another state."}, "notes": ["A learned potential took the relaxation's first steps, and DFT finished it. No distortion of lower symmetry was looked for, except any that an order of spins or orbitals brings, so the crystal may be unstable against one.", "The values with spin–orbit coupling rest on a further run, with no atom moved and the spins started along c. All the others leave it out.", "The hull is built from a list of measured and predicted phases of these elements, in the same method. Most of those were relaxed by a learned potential and then loosely by DFT, which in a few left the potential's cell as it was.", "In our tests the cohesive energies of 22 transition metals missed by 0.4 eV per atom on average, and a compound carries its elements' errors in proportion.", "The states at the Fermi level are averaged over about 0.1 eV.", "A label such as Au1 counts that element's sites, in the structure's order.", "The formation energy is relative to ferromagnetic fcc Co (lower in r²SCAN than its usual form) and fcc Au.", "Our list of phases has no other structure of this formula, so none was compared.", "r²SCAN puts the magnetic metals Cr, Fe and Co too low in energy beside many of their compounds, so one that has been made can seem unstable, most of all where that element is among its competing phases. In our tests, the formation energies of CoSb, Co₂P, Zr₂Co, HfCo₂, FeGe, FeSi and Cr₃Si lay about 0.1 to 0.2 eV per atom above measured ones, but those of Pt's alloys with Cr or Fe (CrPt₃, FePt, FePt₃ and Fe₃Pt) lay about as far below.", "r²SCAN can give a metal moments that are too large, or that the real one lacks, and can choose the wrong order."], "structure": {"cell": {"a": 2.866, "c": 12.143}, "sites": [["Co", "1a", 0, 0, 0], ["Au", "1d", 0.5, 0.5, 0.5], ["Au", "2g", 0, 0, 0.3252], ["Au", "2h", 0.5, 0.5, 0.1469]], "relaxed_in": "r²SCAN", "before_relaxation": {"source": "a calculated one from the Alexandria database", "space_group": "P4/mmm", "cell": {"a": 2.9, "c": 12.09}, "sites": [["Co", "1a", 0, 0, 0], ["Au", "1d", 0.5, 0.5, 0.5], ["Au", "2g", 0, 0, 0.3233], ["Au", "2h", 0.5, 0.5, 0.1449]]}}, "values": {"formation_energy_eV_per_atom": 0.065, "energy_above_hull_meV_per_atom": 65, "cohesive_energy_eV_per_atom": 3.57, "band_gap_eV": 0.0, "states_at_fermi_level_per_eV_per_atom": 0.36, "unenhanced_sommerfeld_coefficient_mJ_per_K2_per_mol_of_atoms": 0.84, "density_g_per_cm3": 17.38, "volume_Å3_per_atom": 16.62, "magnetic_order": "antiferromagnetic", "kind_of_order_is_decided_in_this_method": true, "net_moment_μB_per_formula_unit": 0.0, "formation_energy_with_spin_orbit_eV_per_atom": 0.059, "band_gap_with_spin_orbit_eV": 0.0, "states_at_fermi_level_with_spin_orbit_per_eV_per_atom": 0.38, "dimensions_of_bonding": 3, "is_polar": false, "nearest_neighbours_Å": {"Co–Au": 2.7, "Au–Au": 2.87}, "neighbours": {"Co": "8 Au at 2.70 Å and 4 Co at 2.87 Å [cuboctahedron]", "Au1": "12 Au (4 at 2.87 and 8 at 2.93 Å) [cuboctahedron]", "Au2": "12 Au (4 at 2.87, 4 at 2.93 and 4 at 2.97 Å) [cuboctahedron]", "Au3": "4 Co at 2.70 Å and 8 Au (4 at 2.87 and 4 at 2.97 Å) [cuboctahedron]"}, "lowest_mixture_of_other_formulas": [{"formula": "Au", "share_of_atoms": 0.833}, {"formula": "Co", "share_of_atoms": 0.167}], "energy_above_that_mixture_meV_per_atom": 65}, "run_times": {"relaxation_and_ground_state": ["The learned potential PET-OMat, first guess at the structure, which DFT may not use (6 atoms): 9 s on 4 vCPUs (AMD EPYC).", "r²SCAN single point, 10 runs: from 9 s (6 atoms, 288 k-points, light settings) to 57 s (12 atoms, 144 k-points, spin-polarised, light settings) on 4 vCPUs (Intel Xeon), summing to 4.7 min.", "r²SCAN single point, 3 runs (spin-polarised): from 16 s (24 atoms, 72 k-points, light settings) to 63 s (24 atoms, 108 k-points, light settings) on 16 vCPUs, summing to 1.7 min.", "r²SCAN relaxation, 5 runs (spin-polarised): from 13 s (6 atoms, 392 k-points, 5 steps) to 2.0 min (24 atoms, 120 k-points, 10 steps) on 16 vCPUs, summing to 3.2 min.", "r²SCAN relaxation, 2 runs (12 atoms, spin-polarised, 6 steps): 14 min (450 k-points) and 15 min (196 k-points) on 16 vCPUs (Intel Xeon).", "r²SCAN single point, 2 runs (12 atoms, spin-polarised): 1.9 min (576 k-points) and 4.2 min (450 k-points) on 16 vCPUs.", "r²SCAN single point with band energies (12 atoms, 450 k-points, bands at 126 k-points, spin-polarised): 58 s on 16 vCPUs (Intel Xeon).", "r²SCAN single point with density of states (12 atoms, 98 k-points, 784-point k-mesh for the density of states, spin-polarised): 11 s on 16 vCPUs (AMD EPYC).", "r²SCAN+SOC single point with density of states (12 atoms, 98 k-points, 784-point k-mesh for the density of states): 63 s on 16 vCPUs (Intel Xeon).", "Together these used 12 vCPU-hours."]}}